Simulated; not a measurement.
{"formula": "K3Li2F6", "space_group": "Fmmm", "property": "band gap", "method": {"name": "HSE06, without phonons or spin–orbit coupling", "program": "dft", "known_error": "In our tests HSE06 and r²SCAN disagreed on which magnets are half-metals, as on Co₂MnSi and Co₂FeSi, and we have no test of one spin's gap against measurement."}, "notes": ["HSE06 exaggerates a metal's splitting of the spins, and can make a half-metal of one that really has no such gap, or no moments.", "The calculation keeps the crystal's symmetry, so it could miss a gap that needs orbitals or charges to order, or atoms to pair.", "The remaining notes are on the crystal's structure and ground state.", "r²SCAN can give a metal moments that are too large, or that the real one lacks, and can choose the wrong order."], "caution": "The crystal's structure or ground state is in some doubt; see the notes after the results.", "values": {"band_gap_eV": 0.0, "gap_of_one_spin_eV": 8.3, "sizes_of_the_largest_moments_within_atomic_spheres_μB": {"F": 0.25}}, "structure": {"cell": {"a": 5.208, "b": 5.624, "c": 21.515}, "sites": [["K", "4a", 0, 0, 0], ["K", "8i", 0, 0, 0.1842], ["Li", "8i", 0, 0, 0.392], ["F", "8i", 0, 0, 0.3067], ["F", "16j", 0.25, 0.25, 0.0858]], "relaxed_in": "r²SCAN", "starting_structure": "a calculated one from the Alexandria database"}, "ground_state": {"method": "r²SCAN", "program": "dft", "energy_above_hull_meV_per_atom": 34, "band_gap_eV": 0.0, "magnetic_order": "ferromagnetic", "kind_of_order_is_decided_in_this_method": false}, "notes_on_the_results": {"notes": ["It is a half-metal in HSE06: the majority spin has a gap of 8.30 eV, with the Fermi level about 0.5 eV above the gap's lower edge.", "In r²SCAN it is a half-metal too.", "The remaining notes are on the crystal's structure and ground state.", "The crystal's relaxation began in space group I4/mmm with 11 atoms in the primitive cell, and didn't keep that symmetry.", "The magnetic order is undecided, since the lowest states are too close to rank with confidence.", "The ground state's Fermi level lies about 0.4 eV below a gap of about 6.9 eV, with 1 hole between them for every 11 atoms. The crystal's carriers and moments are those of holes in its anions' p bands. A functional without exact exchange spreads such holes too far, and so can a hybrid on the same symmetric structure. A real crystal would probably trap them, on single anions or in bonds between two, and not be a magnetic metal."]}, "run_times": {"this_property": ["HSE06 single point with band energies (11 atoms, 135 k-points, bands at 9 k-points, spin-polarised): 22 s on 16 vCPUs (AMD EPYC)."]}}